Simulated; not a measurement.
{"formula": "ZrTiSi2", "space_group": "Pmc2_1", "property": "relaxed structure and formation energy", "method": {"name": "r²SCAN", "program": "dft", "known_error": "On alloys and other crystals with few anions or none in our tests, it missed measured formation enthalpies by 0.05 eV per atom and volumes by 1.5% on average. Its competing phases and elements may have used any of our builds. Put on one zero, their energies agreed within 0.13 meV per atom in nine of ten, but about one magnetic run in fifty ended in another state."}, "notes": ["A learned potential took the relaxation's first steps, and DFT finished it. No distortion of lower symmetry was looked for, except any that an order of spins or orbitals brings, so the crystal may be unstable against one.", "The hull is built from a list of measured and predicted phases of these elements, in the same method. Most of those were relaxed by a learned potential and then loosely by DFT, which in a few left the potential's cell as it was.", "In our tests the cohesive energies of 22 transition metals missed by 0.4 eV per atom on average, and a compound carries its elements' errors in proportion.", "The states at the Fermi level are averaged over about 0.1 eV.", "A label such as Si1 counts that element's sites, in the structure's order.", "The formation energy is relative to ω-Zr (lower in r²SCAN than its usual form), ω-Ti (lower in r²SCAN than its usual form) and diamond Si."], "structure": {"cell": {"a": 3.715, "b": 5.17, "c": 6.795}, "sites": [["Zr", "2a", 0, 0.1223, 0], ["Ti", "2b", 0.5, 0.3744, 0.3515], ["Si", "2a", 0, 0.3955, 0.6315], ["Si", "2b", 0.5, 0.1167, 0.7175]], "relaxed_in": "r²SCAN", "before_relaxation": {"source": "a calculated one from the Alexandria database", "space_group": "Pmc2_1", "cell": {"a": 3.721, "b": 5.187, "c": 6.816}, "sites": [["Zr", "2a", 0, 0.1224, 0], ["Ti", "2b", 0.5, 0.3742, 0.351], ["Si", "2a", 0, 0.3963, 0.6311], ["Si", "2b", 0.5, 0.1153, 0.7178]]}}, "values": {"formation_energy_eV_per_atom": -0.845, "energy_above_hull_meV_per_atom": 43, "cohesive_energy_eV_per_atom": 5.77, "band_gap_eV": 0.0, "states_at_fermi_level_per_eV_per_atom": 0.25, "unenhanced_sommerfeld_coefficient_mJ_per_K2_per_mol_of_atoms": 0.58, "density_g_per_cm3": 4.97, "volume_Å3_per_atom": 16.31, "magnetic_order": "none", "dimensions_of_bonding": 3, "is_polar": true, "nearest_neighbours_Å": {"Si–Si": 2.42, "Zr–Si": 2.65, "Ti–Si": 2.66}, "neighbours": {"Zr": "7 Si at 2.65 to 2.87 Å, 6 Ti (2 at 3.29, 2 at 3.33 and 2 at 3.35 Å) and 4 Zr (2 at 3.63 and 2 at 3.72 Å)", "Ti": "7 Si at 2.66 to 2.82 Å and 6 Zr (2 at 3.29, 2 at 3.33 and 2 at 3.35 Å)", "Si1": "2 Si at 2.42 Å, 3 Zr (1 at 2.65, 1 at 2.82 and 1 at 2.87 Å) and 4 Ti at 2.66 Å", "Si2": "2 Si at 2.42 Å (100° apart), 4 Zr (2 at 2.67 and 2 at 2.68 Å) and 3 Ti (1 at 2.70, 1 at 2.78 and 1 at 2.82 Å)"}, "shortest_distances_of_other_pairs_Å": {"Ti–Ti": 3.64}, "lowest_mixture_of_other_formulas": [{"formula": "TiSi", "space_group": "Pnma", "share_of_atoms": 0.5, "formation_energy_eV_per_atom": -0.796, "structure_is_from": "the Materials Project"}, {"formula": "ZrSi", "space_group": "Cmcm", "share_of_atoms": 0.5, "formation_energy_eV_per_atom": -0.98, "structure_is_from": "the Materials Project"}], "energy_above_that_mixture_meV_per_atom": 43}, "notes_on_the_results": {"notes": ["Another structure of this formula, one from OQMD in space group Pmn2_1, lies 22 meV per atom below the crystal. That structure has a formation energy of −0.868 eV per atom and 16.2 Å³ per atom, and is listed with 8 atoms in its primitive cell. On its own mesh of k-points, that structure's gap is zero in r²SCAN.", "No lower state came from starting with parallel spins.", "It has no gap, as the valence and conduction bands overlap, by at least 0.49 eV."]}, "run_times": {"relaxation_and_ground_state": ["The learned potential PET-MAD, first guess at the structure, which DFT may not use (8 atoms): 13 s on 4 vCPUs (Intel Xeon).", "r²SCAN single point, 5 runs (8 atoms): from 12 s (240 k-points, light settings) to 33 s (660 k-points) on 4 vCPUs (Intel Xeon), summing to 2.0 min.", "r²SCAN relaxation (8 atoms, 280 k-points, 6 steps): 11 s on 16 vCPUs (Intel Xeon).", "r²SCAN single point with band energies, 2 runs (8 atoms, 360 k-points): 16 s (bands at 290 k-points) and 34 s (bands at 915 k-points) on 16 vCPUs (Intel Xeon).", "r²SCAN single point with band energies, 2 runs (8 atoms, 360 k-points): 30 s (bands at 15 k-points) and 34 s (bands at 34 k-points) on 4 vCPUs (Intel Xeon).", "Together these used 29 vCPU-minutes."]}}